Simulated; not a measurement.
{"formula": "La5B4N9", "space_group": "Pbcm", "property": "orbital make-up of the electronic states", "method": {"name": "r²SCAN, with Löwdin's projections of the states", "program": "our DFT code", "known_error": "In our tests on 61 crystals, our DFT code and VASP agreed within 0.05 eV on a centre and 1 point on a share nine times in ten, but another choice of orbitals often changes a share by 10 to 60% of itself, and typically moves a centre by 0.1 eV, or by 0.3 for an early metal's d and 0.7 for a metal's p."}, "notes": ["Our DFT code projects the states on free atoms' orbitals, made orthogonal by Löwdin's method, and our own script averages over energy, so counts and shares are approximate.", "A shell's centre is the mean energy of the middle 80% of its filled states, over all its element's atoms, and its marks are the means around their 10% and 90% points. Its count includes its share of the bonds, so a formally empty shell has one too.", "What a shell has below the lowest energy that is counted, as in the 2s bands of N, O and F, is left out, so its count can be short.", "Energies are from the valence-band top, and states are counted down to −12 eV. A shell may have gaps between its marks, so its centre is a mean and needn't be a level. Weight in a distant band can pull a mark far out, and the centre too.", "The shares of the highest filled and the lowest empty state are means over any states that are degenerate with them. Those within 0.3 eV can differ, since a flatter band nearby can outweigh that state.", "The rest of the states lies in shells that aren't named, such as most elements' outer s, or in no orbital, as between the atoms. Most metals' empty p shells aren't projected on, so their neighbours' counts and shares take in part of that weight.", "The d shell of La is wide enough to take in part of the neighbours' states, so its weight in the filled states can be too high.", "The f shell of La is empty in the free atom, so its count is mixed in from other states, and its weight in the filled states depends much on the projection.", "r²SCAN puts the empty f levels of La too low, so their share of the lowest empty states can be too high.", "The remaining notes are on the crystal's structure and ground state.", "The gap in r²SCAN is typically 20 to 30% too narrow, by our tests."], "structure": {"cell": {"a": 9.804, "b": 12.632, "c": 7.704}, "sites": [["La", "4c", 0.0101, 0.25, 0], ["La", "4d", 0.0053, 0.0049, 0.25], ["La", "4d", 0.3602, 0.8218, 0.25], ["La", "8e", 0.3456, 0.0853, 0.0035], ["B", "4d", 0.2441, 0.2588, 0.25], ["B", "4d", 0.4336, 0.5855, 0.25], ["B", "8e", 0.2263, 0.6288, 0.094], ["N", "4d", 0.1541, 0.3533, 0.25], ["N", "4d", 0.16, 0.6758, 0.25], ["N", "4d", 0.1785, 0.1533, 0.25], ["N", "4d", 0.3916, 0.2735, 0.25], ["N", "4d", 0.4669, 0.0022, 0.25], ["N", "8e", 0.1426, 0.5865, 0.5392], ["N", "8e", 0.3758, 0.6205, 0.0832]], "relaxed_in": "r²SCAN", "starting_structure": "a calculated one from the Materials Project"}, "values": {"filled_shells": {"La 5d": {"electrons_per_atom": 1.3, "centre_eV": -2.67, "lower_mark_eV": -5.2, "upper_mark_eV": -1.0}, "La 4f": {"electrons_per_atom": 0.2, "centre_eV": -1.77, "lower_mark_eV": -4.4, "upper_mark_eV": -0.5}, "B 2p": {"electrons_per_atom": 1.2, "centre_eV": -4.47, "lower_mark_eV": -6.7, "upper_mark_eV": -2.5}, "N 2p": {"electrons_per_atom": 4.0, "centre_eV": -2.72, "lower_mark_eV": -6.0, "upper_mark_eV": -0.8}}, "shares_within_0.3_eV_of_the_valence_band_top_percent": {"N 2p": 80, "La 5d": 11, "La 4f": 6, "the rest": 3}, "shares_within_0.3_eV_of_the_conduction_band_bottom_percent": {"La 5d": 57, "N 2p": 17, "La 4f": 16, "B 2p": 6, "the rest": 5}, "shares_of_the_highest_filled_state_percent": {"N 2p": 82, "La 5d": 8, "La 4f": 6, "the rest": 4}, "shares_of_the_lowest_empty_state_percent": {"La 5d": 43, "N 2p": 25, "La 4f": 20, "B 2p": 9, "the rest": 3}}, "ground_state": {"method": "r²SCAN", "program": "our DFT code", "energy_above_hull_meV_per_atom": 3, "magnetic_order": "none"}, "run_times": {"this_property": ["Our DFT code, r²SCAN single point with density of states (72 atoms, 36 k-points, 240-point k-mesh for the density of states): 5.8 min on 16 vCPUs (AMD EPYC)."]}}